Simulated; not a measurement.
{"material": "amorphous Al₀.₇Ga₀.₃O₁.₀₉N₀.₂₇ on InAs", "family": "amorphous insulators on silicon, germanium and other cubic channels", "design": {"channel": "InAs", "host": "Al", "guest": "Ga", "share": 0.3, "nitrogen": 0.2}, "what": "one periodic stack of amorphous Al₀.₇Ga₀.₃O₁.₀₉N₀.₂₇ and InAs(001), with two interfaces", "formula": "Al56Ga24In48As40N24O96", "method": "A stack is periodic, with two abrupt interfaces on InAs(001), and has no native oxide, interlayer, hydrogen or fixed charge. Both of the channel's faces end in In. The insulator has just enough extra anions to take the electrons of the faces' cut bonds. The insulator was melted and quenched between the faces by the learned potential PET-MAD, with every mass set to 25 u, under restraints that keep the channel whole, its back bonds free of anions, the anions apart and the film unpolarised. Then r²SCAN relaxed it for up to about eight steps at one k-point, with the channel's inner planes held, and lined up the two sides by the potentials at their atoms. The insulator's edges are medians over 6 cells of the glass alone, which PET-MAD quenched and r²SCAN relaxed. They are from PBE0 with 1/ε∞ of exact exchange, in one snapshot of PET-MAD's zero-point and 300 K vibrations. The channel's edges are HSE06's at r²SCAN's lattice, with the valence edge raised as spin–orbit coupling raises r²SCAN's. The code is our DFT code, but for the channel's lattice and spin–orbit shift and the glass's ε∞, which are VASP's.", "check_against_measurements": {"summary": "This method failed its check, against internal photoemission from one group on 12 channels and photoemission from seven groups on silicon. Between channels, a change in the insulator's conduction edge over the channel's valence edge was 0.68 eV off (root mean square), where 0.5 was allowed and predicting no change gives 0.70. A change of insulator was 0.69 eV off for electrons, against 0.64, and 0.87 for holes, against 0.92. Without silica, both were about twice as far off as predicting no change. Against internal photoemission, the conduction edges of insulators other than silica lay 0.5 eV too low on silicon, on average, and 0.5 eV too high on germanium. Barriers for holes were 0.7 eV too high on average, and Al₂O₃'s and HfO₂'s on silicon 0.9 to 2.3 eV too high. Nine of the alloy channels weren't compared, SiGe among them. The channel's gap, which the barrier for electrons subtracts, is unchecked, as are the density, the permittivity and the bonds.", "properties": {}}, "caveats": ["The potential feels no long-range field, and it sets where the ions near the interface end up, and so the interface's dipole. Melting eight pairs again in r²SCAN moved their mean barriers by up to 0.7 eV, and the standard errors leave that out.", "A stack has a gap if r²SCAN gives it over 0.3 eV at its one k-point. The others are averaged in, and the mean is unsound if they are the majority.", "By our own rule, a cell is partly crystallised if its cations' strongest Bragg peak is over half a perfect crystal's. Glassy ones have 0.15 to 0.4 of it, and some lie between.", "The hybrid's gaps of these glasses can miss those of real films by about 2 eV either way. Silica's is 9.9 eV against a measured 8.9 (Afanas'ev and Stesmans, 2000)."], "against_photoemission": "This very pair wasn't compared. In the check's Al₂O₃ on InAs, the insulator's conduction edge over the channel's valence edge is 0.26 eV above one group's measured value, and the barrier for holes is 0.80 eV above what follows from that group's gap of the insulator. Nitrogen moves the valence edge, and this design may miss by another amount.", "this_stack": {"electron_barrier_ev": 1.815, "hole_barrier_ev": 2.882, "r2scan_gap_at_one_k_point_ev": 1.099}, "mean_of_all_stacks": {"electron_barrier_ev": 2.385, "hole_barrier_ev": 2.309, "percent_with_a_gap": 100.0}, "partly_crystallised": false, "strongest_bragg_peak_of_the_cations": 0.198, "mean_atom_of_the_channel_faces": {"bonds_to_insulator_anions": 2.375, "bonds_to_insulator_cations": 0.562, "bonds_along_the_face": 0.0, "share_with_under_four_bonds": 0.0}, "largest_force_left_ev_angstrom": 0.245, "quench_ps": 13.8, "structure_from_learned_potential": {"lattice_angstrom": [[12.219, 0.0, 0.0], [0.0, 12.219, 0.0], [0.0, 0.0, 34.045]], "sites_fractional": [["In", 0.0071, 0.0067, 0.4495], ["In", 0.2224, 0.2064, 0.4528], ["In", 0.9951, 0.5109, 0.4301], ["In", 0.2827, 0.7545, 0.4369], ["In", 0.51, 0.0281, 0.4339], ["In", 0.7411, 0.2471, 0.457], ["In", 0.5224, 0.5096, 0.4627], ["In", 0.7823, 0.7997, 0.4589], ["As", 0.1388, 0.374, 0.4035], ["As", 0.3639, 0.1427, 0.3999], ["As", 0.1362, 0.8825, 0.403], ["As", 0.3921, 0.6037, 0.404], ["As", 0.6286, 0.381, 0.4103], ["As", 0.8694, 0.1256, 0.4041], ["As", 0.6314, 0.8747, 0.4018], ["As", 0.8605, 0.6522, 0.4032], ["In", 0.0002, 0.2479, 0.3609], ["In", 0.2516, 0.0033, 0.3559], ["In", 0.0054, 0.7579, 0.3585], ["In", 0.2526, 0.5002, 0.3578], ["In", 0.5088, 0.2642, 0.3591], ["In", 0.7524, 0.0033, 0.3582], ["In", 0.5046, 0.748, 0.3596], ["In", 0.7479, 0.5036, 0.3602], ["As", 0.125, 0.125, 0.314], ["As", 0.375, 0.375, 0.314], ["As", 0.125, 0.625, 0.314], ["As", 0.375, 0.875, 0.314], ["As", 0.625, 0.125, 0.314], ["As", 0.875, 0.375, 0.314], ["As", 0.625, 0.625, 0.314], ["As", 0.875, 0.875, 0.314], ["In", 0.0, 0.0, 0.2692], ["In", 0.25, 0.25, 0.2692], ["In", 0.0, 0.5, 0.2692], ["In", 0.25, 0.75, 0.2692], ["In", 0.5, 0.0, 0.2692], ["In", 0.75, 0.25, 0.2692], ["In", 0.5, 0.5, 0.2692], ["In", 0.75, 0.75, 0.2692], ["As", 0.125, 0.375, 0.2243], ["As", 0.375, 0.125, 0.2243], ["As", 0.125, 0.875, 0.2243], ["As", 0.375, 0.625, 0.2243], ["As", 0.625, 0.375, 0.2243], ["As", 0.875, 0.125, 0.2243], ["As", 0.625, 0.875, 0.2243], ["As", 0.875, 0.625, 0.2243], ["In", 0.0, 0.25, 0.1795], ["In", 0.25, 0.0, 0.1795], ["In", 0.0, 0.75, 0.1795], ["In", 0.25, 0.5, 0.1795], ["In", 0.5, 0.25, 0.1795], ["In", 0.75, 0.0, 0.1795], ["In", 0.5, 0.75, 0.1795], ["In", 0.75, 0.5, 0.1795], ["As", 0.125, 0.125, 0.1346], ["As", 0.375, 0.375, 0.1346], ["As", 0.125, 0.625, 0.1346], ["As", 0.375, 0.875, 0.1346], ["As", 0.625, 0.125, 0.1346], ["As", 0.875, 0.375, 0.1346], ["As", 0.625, 0.625, 0.1346], ["As", 0.875, 0.875, 0.1346], ["In", 0.0006, 0.0016, 0.0907], ["In", 0.2475, 0.2572, 0.0876], ["In", 0.0099, 0.4965, 0.0884], ["In", 0.2547, 0.7482, 0.0883], ["In", 0.4931, 0.0089, 0.0885], ["In", 0.7463, 0.2517, 0.0896], ["In", 0.4977, 0.5011, 0.0887], ["In", 0.7503, 0.7479, 0.0917], ["As", 0.117, 0.3692, 0.0395], ["As", 0.3872, 0.1487, 0.0403], ["As", 0.1394, 0.8936, 0.0464], ["As", 0.3788, 0.6239, 0.0416], ["As", 0.622, 0.3753, 0.0424], ["As", 0.8753, 0.1282, 0.0462], ["As", 0.613, 0.8625, 0.049], ["As", 0.8912, 0.6442, 0.0448], ["In", 0.9723, 0.2367, 0.9873], ["In", 0.2197, 0.0609, 0.004], ["In", 0.015, 0.7802, 0.0001], ["In", 0.2623, 0.4843, 0.9966], ["In", 0.5069, 0.2719, 0.9843], ["In", 0.7678, 0.9673, 0.015], ["In", 0.4805, 0.7728, 0.9945], ["In", 0.7718, 0.5005, 0.0104], ["O", 0.6625, 0.2883, 0.7314], ["O", 0.1626, 0.4389, 0.9424], ["Ga", 0.2865, 0.682, 0.6968], ["O", 0.7882, 0.4607, 0.7687], ["Ga", 0.6708, 0.8992, 0.7691], ["O", 0.6551, 0.0966, 0.4573], ["Ga", 0.1571, 0.0964, 0.9231], ["N", 0.3267, 0.8557, 0.5527], ["O", 0.1043, 0.3169, 0.8798], ["O", 0.3167, 0.8128, 0.9737], ["O", 0.2566, 0.0203, 0.5136], ["O", 0.7563, 0.8399, 0.6471], ["O", 0.4831, 0.7692, 0.8368], ["Ga", 0.3824, 0.398, 0.6782], ["N", 0.0485, 0.3514, 0.5294], ["O", 0.8427, 0.347, 0.8998], ["O", 0.9139, 0.9076, 0.9774], ["O", 0.266, 0.8484, 0.8339], ["Al", 0.3649, 0.9276, 0.5054], ["Al", 0.9646, 0.4742, 0.5118], ["O", 0.3051, 0.1122, 0.5814], ["Ga", 0.966, 0.3868, 0.8724], ["N", 0.0917, 0.5037, 0.7555], ["Al", 0.159, 0.7713, 0.8546], ["Al", 0.3902, 0.2098, 0.6068], ["O", 0.5053, 0.1166, 0.7184], ["O", 0.3939, 0.9998, 0.8873], ["N", 0.6924, 0.3116, 0.5136], ["N", 0.3196, 0.2731, 0.653], ["O", 0.3326, 0.596, 0.8493], ["O", 0.3991, 0.9671, 0.7938], ["O", 0.2792, 0.376, 0.574], ["Al", 0.9795, 0.9774, 0.859], ["Al", 0.0472, 0.04, 0.6792], ["O", 0.3661, 0.7863, 0.9026], ["O", 0.8837, 0.253, 0.6762], ["O", 0.6227, 0.9345, 0.8814], ["O", 0.6118, 0.7434, 0.95], ["Al", 0.6444, 0.6288, 0.9197], ["O", 0.1687, 0.9685, 0.7683], ["Ga", 0.9551, 0.3378, 0.5747], ["N", 0.1508, 0.6414, 0.6751], ["Al", 0.2429, 0.7307, 0.537], ["Al", 0.3392, 0.2886, 0.7701], ["O", 0.985, 0.8042, 0.756], ["Al", 0.8411, 0.1996, 0.8938], ["O", 0.9933, 0.5385, 0.8936], ["O", 0.7021, 0.0768, 0.6261], ["Al", 0.7385, 0.3241, 0.7752], ["O", 0.4937, 0.1251, 0.6304], ["O", 0.2748, 0.204, 0.9053], ["Al", 0.2564, 0.7199, 0.9416], ["O", 0.8677, 0.1842, 0.499], ["Al", 0.6095, 0.1851, 0.9056], ["Al", 0.3648, 0.4886, 0.5602], ["Al", 0.2776, 0.8841, 0.7836], ["Ga", 0.0002, 0.1126, 0.5904], ["O", 0.4672, 0.4468, 0.5208], ["N", 0.4701, 0.0347, 0.5007], ["Ga", 0.381, 0.1436, 0.5284], ["N", 0.0726, 0.2183, 0.7989], ["O", 0.5341, 0.3885, 0.6659], ["Al", 0.8606, 0.9927, 0.9395], ["Al", 0.7615, 0.3874, 0.9397], ["Ga", 0.0912, 0.5193, 0.6987], ["N", 0.2277, 0.7617, 0.7506], ["O", 0.0987, 0.7672, 0.5493], ["Al", 0.7428, 0.7121, 0.8323], ["O", 0.5053, 0.2111, 0.869], ["N", 0.1117, 0.8977, 0.6856], ["O", 0.9484, 0.0597, 0.6405], ["Al", 0.2351, 0.9909, 0.5659], ["O", 0.0732, 0.0003, 0.5661], ["Al", 0.2719, 0.1599, 0.6903], ["N", 0.9934, 0.4432, 0.8219], ["Ga", 0.6762, 0.8358, 0.555], ["O", 0.1984, 0.9086, 0.6112], ["O", 0.4451, 0.2021, 0.7919], ["N", 0.004, 0.0877, 0.7276], ["Al", 0.9248, 0.1632, 0.8038], ["O", 0.0894, 0.3778, 0.6696], ["O", 0.5066, 0.5825, 0.9033], ["O", 0.6559, 0.2916, 0.9359], ["O", 0.9261, 0.3927, 0.4693], ["Ga", 0.1668, 0.2795, 0.6393], ["Ga", 0.4096, 0.9003, 0.8481], ["O", 0.6463, 0.653, 0.7977], ["N", 0.5443, 0.8196, 0.7516], ["Al", 0.4033, 0.493, 0.9238], ["O", 0.4172, 0.6196, 0.7734], ["Ga", 0.5661, 0.4647, 0.62], ["O", 0.4585, 0.4062, 0.8153], ["O", 0.8783, 0.4811, 0.5516], ["O", 0.9378, 0.4995, 0.696], ["O", 0.1228, 0.6663, 0.9709], ["Al", 0.513, 0.7156, 0.7884], ["O", 0.6016, 0.6542, 0.4707], ["O", 0.8867, 0.034, 0.823], ["Al", 0.4762, 0.0746, 0.7706], ["Al", 0.8576, 0.7824, 0.7263], ["O", 0.7154, 0.6736, 0.8794], ["Al", 0.5889, 0.0934, 0.5889], ["Al", 0.8135, 0.5051, 0.5967], ["O", 0.7235, 0.1261, 0.8798], ["O", 0.5878, 0.5047, 0.7364], ["O", 0.8242, 0.6207, 0.6278], ["O", 0.1598, 0.7108, 0.9013], ["Al", 0.2212, 0.3393, 0.9101], ["Al", 0.0451, 0.7397, 0.4991], ["Al", 0.9846, 0.763, 0.8055], ["Ga", 0.2584, 0.901, 0.662], ["Al", 0.842, 0.7639, 0.6175], ["N", 0.1192, 0.1664, 0.9699], ["O", 0.9528, 0.8388, 0.4781], ["O", 0.9176, 0.7226, 0.6848], ["O", 0.6847, 0.085, 0.5482], ["O", 0.1047, 0.2388, 0.5915], ["Al", 0.4923, 0.8333, 0.703], ["O", 0.4009, 0.3748, 0.7346], ["N", 0.0892, 0.0639, 0.8762], ["O", 0.3336, 0.0317, 0.6774], ["Al", 0.9955, 0.5835, 0.8441], ["O", 0.6831, 0.45, 0.5917], ["Al", 0.7464, 0.9733, 0.8582], ["O", 0.2515, 0.3785, 0.8038], ["Ga", 0.5583, 0.3286, 0.5346], ["O", 0.4919, 0.9221, 0.9593], ["N", 0.1028, 0.6681, 0.8214], ["N", 0.3681, 0.7991, 0.6771], ["N", 0.0709, 0.1557, 0.4683], ["Al", 0.5277, 0.285, 0.8244], ["O", 0.3324, 0.4113, 0.8876], ["Al", 0.3429, 0.4587, 0.8374], ["Al", 0.6624, 0.9368, 0.6378], ["Al", 0.6495, 0.1393, 0.7282], ["Ga", 0.6275, 0.0226, 0.5033], ["O", 0.1897, 0.7431, 0.4873], ["N", 0.882, 0.654, 0.8145], ["O", 0.3685, 0.5457, 0.6978], ["O", 0.7096, 0.5209, 0.9477], ["Ga", 0.7762, 0.2077, 0.5417], ["N", 0.5791, 0.9276, 0.5907], ["O", 0.8042, 0.781, 0.5688], ["Ga", 0.6178, 0.8928, 0.932], ["O", 0.4978, 0.1513, 0.9385], ["O", 0.7621, 0.1075, 0.6989], ["Ga", 0.1042, 0.5742, 0.9277], ["Ga", 0.4604, 0.8398, 0.5762], ["Ga", 0.1714, 0.6343, 0.7748], ["O", 0.7347, 0.8603, 0.8201], ["O", 0.8543, 0.3705, 0.9794], ["Al", 0.9845, 0.262, 0.4881], ["Al", 0.6978, 0.5748, 0.7588], ["Al", 0.8305, 0.5922, 0.681], ["O", 0.2761, 0.2464, 0.5105], ["Al", 0.1844, 0.3033, 0.5471], ["O", 0.7384, 0.4774, 0.6774], ["O", 0.7837, 0.8945, 0.7365], ["Al", 0.546, 0.7653, 0.494], ["O", 0.7803, 0.6543, 0.7282], ["Ga", 0.1293, 0.1253, 0.7579], ["Al", 0.9414, 0.3803, 0.6667], ["N", 0.4907, 0.218, 0.5646], ["O", 0.2578, 0.0014, 0.946], ["O", 0.0071, 0.5992, 0.4912], ["Ga", 0.9289, 0.5201, 0.7777], ["O", 0.0317, 0.851, 0.8434], ["O", 0.7225, 0.9835, 0.9554], ["O", 0.416, 0.8194, 0.4751], ["N", 0.2601, 0.1901, 0.7414], ["Al", 0.4245, 0.679, 0.8734], ["Al", 0.474, 0.0541, 0.6733], ["O", 0.3163, 0.5904, 0.9451], ["O", 0.8899, 0.1363, 0.9366], ["O", 0.5584, 0.9374, 0.6753], ["O", 0.865, 0.9462, 0.8904], ["Ga", 0.0547, 0.7572, 0.6655], ["O", 0.4357, 0.5048, 0.6052], ["O", 0.5426, 0.7433, 0.5466], ["O", 0.1473, 0.1388, 0.6641], ["N", 0.6647, 0.869, 0.4998], ["Al", 0.4431, 0.5122, 0.7433], ["Al", 0.0804, 0.1945, 0.8528], ["Al", 0.3661, 0.9111, 0.9345], ["Al", 0.1102, 0.8648, 0.7382], ["Al", 0.1067, 0.3751, 0.7937], ["Al", 0.8829, 0.1657, 0.7198], ["O", 0.6247, 0.0534, 0.772], ["O", 0.6655, 0.2966, 0.8159], ["O", 0.9158, 0.4178, 0.6189], ["O", 0.9283, 0.2232, 0.853], ["O", 0.297, 0.6055, 0.5457], ["Al", 0.4027, 0.1416, 0.8989], ["O", 0.9852, 0.8018, 0.6185], ["Al", 0.8236, 0.1442, 0.6426], ["O", 0.8449, 0.2259, 0.7668], ["Al", 0.0745, 0.8637, 0.5866], ["Al", 0.6381, 0.4067, 0.7014], ["N", 0.8727, 0.2047, 0.587], ["O", 0.4055, 0.4003, 0.9641]]}, "structure_after_r2scan": {"lattice_angstrom": [[12.219, 0.0, 0.0], [0.0, 12.219, 0.0], [0.0, 0.0, 34.045]], "sites_fractional": [["In", 0.9977, 0.002, 0.4493], ["In", 0.2349, 0.1472, 0.4659], ["In", 0.997, 0.5071, 0.429], ["In", 0.282, 0.7518, 0.4363], ["In", 0.5149, 0.0237, 0.4331], ["In", 0.7399, 0.2448, 0.4575], ["In", 0.5266, 0.5027, 0.4676], ["In", 0.7798, 0.7926, 0.4599], ["As", 0.1413, 0.3714, 0.4056], ["As", 0.362, 0.139, 0.4033], ["As", 0.1347, 0.8812, 0.4037], ["As", 0.3933, 0.5981, 0.4056], ["As", 0.6274, 0.3802, 0.4114], ["As", 0.867, 0.1257, 0.4034], ["As", 0.6339, 0.8692, 0.4017], ["As", 0.8596, 0.6482, 0.4039], ["In", 0.0034, 0.2506, 0.362], ["In", 0.2517, 0.0032, 0.357], ["In", 0.0043, 0.7557, 0.3591], ["In", 0.2487, 0.4985, 0.3588], ["In", 0.5068, 0.2629, 0.3605], ["In", 0.7512, 0.0016, 0.358], ["In", 0.501, 0.744, 0.3604], ["In", 0.7465, 0.5018, 0.3605], ["As", 0.125, 0.125, 0.314], ["As", 0.375, 0.375, 0.314], ["As", 0.125, 0.625, 0.314], ["As", 0.375, 0.875, 0.314], ["As", 0.625, 0.125, 0.314], ["As", 0.875, 0.375, 0.314], ["As", 0.625, 0.625, 0.314], ["As", 0.875, 0.875, 0.314], ["In", 0.0, 0.0, 0.2692], ["In", 0.25, 0.25, 0.2692], ["In", 0.0, 0.5, 0.2692], ["In", 0.25, 0.75, 0.2692], ["In", 0.5, 0.0, 0.2692], ["In", 0.75, 0.25, 0.2692], ["In", 0.5, 0.5, 0.2692], ["In", 0.75, 0.75, 0.2692], ["As", 0.125, 0.375, 0.2243], ["As", 0.375, 0.125, 0.2243], ["As", 0.125, 0.875, 0.2243], ["As", 0.375, 0.625, 0.2243], ["As", 0.625, 0.375, 0.2243], ["As", 0.875, 0.125, 0.2243], ["As", 0.625, 0.875, 0.2243], ["As", 0.875, 0.625, 0.2243], ["In", 0.0, 0.25, 0.1795], ["In", 0.25, 0.0, 0.1795], ["In", 0.0, 0.75, 0.1795], ["In", 0.25, 0.5, 0.1795], ["In", 0.5, 0.25, 0.1795], ["In", 0.75, 0.0, 0.1795], ["In", 0.5, 0.75, 0.1795], ["In", 0.75, 0.5, 0.1795], ["As", 0.125, 0.125, 0.1346], ["As", 0.375, 0.375, 0.1346], ["As", 0.125, 0.625, 0.1346], ["As", 0.375, 0.875, 0.1346], ["As", 0.625, 0.125, 0.1346], ["As", 0.875, 0.375, 0.1346], ["As", 0.625, 0.625, 0.1346], ["As", 0.875, 0.875, 0.1346], ["In", 0.0005, 0.0008, 0.0901], ["In", 0.247, 0.2557, 0.0887], ["In", 0.0069, 0.4957, 0.0889], ["In", 0.252, 0.7506, 0.088], ["In", 0.4963, 0.0037, 0.0889], ["In", 0.7476, 0.2505, 0.089], ["In", 0.4984, 0.5001, 0.089], ["In", 0.7496, 0.7472, 0.0916], ["As", 0.1071, 0.3577, 0.0414], ["As", 0.3835, 0.1428, 0.0413], ["As", 0.1372, 0.8959, 0.044], ["As", 0.3675, 0.6137, 0.0427], ["As", 0.616, 0.3683, 0.0425], ["As", 0.8733, 0.1232, 0.0442], ["As", 0.6054, 0.8528, 0.0486], ["As", 0.8851, 0.6365, 0.0444], ["In", 0.9711, 0.2313, 0.985], ["In", 0.2161, 0.0691, 0.001], ["In", 0.009, 0.7726, 0.0019], ["In", 0.2472, 0.4706, 0.9983], ["In", 0.4962, 0.2583, 0.9852], ["In", 0.7608, 0.9597, 0.016], ["In", 0.4665, 0.7544, 0.9955], ["In", 0.7652, 0.4916, 0.0099], ["O", 0.6431, 0.2675, 0.7332], ["O", 0.1371, 0.4192, 0.9462], ["Ga", 0.2666, 0.6582, 0.6992], ["O", 0.7683, 0.4395, 0.7686], ["Ga", 0.6523, 0.8759, 0.7713], ["O", 0.6559, 0.0925, 0.4586], ["Ga", 0.1472, 0.0734, 0.9193], ["N", 0.3242, 0.8554, 0.5511], ["O", 0.0812, 0.2909, 0.8833], ["O", 0.2988, 0.7926, 0.9738], ["O", 0.2453, 0.0064, 0.5076], ["O", 0.7494, 0.8218, 0.6464], ["O", 0.4608, 0.7417, 0.8384], ["Ga", 0.3654, 0.3732, 0.6822], ["N", 0.0523, 0.3449, 0.5295], ["O", 0.822, 0.3245, 0.9009], ["O", 0.9052, 0.8957, 0.9779], ["O", 0.2413, 0.8226, 0.8349], ["Al", 0.3654, 0.9278, 0.5042], ["Al", 0.9666, 0.4669, 0.5112], ["O", 0.3142, 0.0967, 0.5809], ["Ga", 0.9482, 0.3648, 0.8751], ["N", 0.0633, 0.4786, 0.756], ["Al", 0.1342, 0.747, 0.8555], ["Al", 0.3934, 0.1901, 0.612], ["O", 0.486, 0.0887, 0.7231], ["O", 0.3761, 0.9747, 0.889], ["N", 0.6915, 0.2999, 0.5149], ["N", 0.3078, 0.25, 0.6554], ["O", 0.3099, 0.5643, 0.8534], ["O", 0.3753, 0.9402, 0.7963], ["O", 0.2799, 0.384, 0.5755], ["Al", 0.9583, 0.9539, 0.8583], ["Al", 0.0348, 0.0173, 0.6782], ["O", 0.347, 0.7651, 0.9027], ["O", 0.8598, 0.2238, 0.6739], ["O", 0.6054, 0.9114, 0.8834], ["O", 0.5956, 0.7224, 0.9511], ["Al", 0.6238, 0.6061, 0.9209], ["O", 0.1477, 0.9431, 0.7679], ["Ga", 0.9539, 0.3264, 0.5725], ["N", 0.1299, 0.6157, 0.6775], ["Al", 0.2442, 0.7262, 0.5364], ["Al", 0.3182, 0.2634, 0.7731], ["O", 0.9669, 0.7734, 0.7549], ["Al", 0.8245, 0.1778, 0.8951], ["O", 0.9734, 0.5171, 0.8955], ["O", 0.7036, 0.0627, 0.6283], ["Al", 0.7218, 0.3028, 0.7763], ["O", 0.492, 0.103, 0.6351], ["O", 0.2584, 0.1748, 0.8992], ["Al", 0.2349, 0.6997, 0.9431], ["O", 0.8721, 0.1776, 0.4975], ["Al", 0.5928, 0.1615, 0.9084], ["Al", 0.3746, 0.4917, 0.5647], ["Al", 0.2551, 0.8591, 0.785], ["Ga", 0.0085, 0.1001, 0.5876], ["O", 0.478, 0.4458, 0.5266], ["N", 0.4691, 0.0366, 0.5036], ["Ga", 0.4052, 0.1521, 0.534], ["N", 0.051, 0.1949, 0.7995], ["O", 0.5131, 0.3584, 0.6678], ["Al", 0.8467, 0.9741, 0.9398], ["Al", 0.7447, 0.3668, 0.9416], ["Ga", 0.0626, 0.4951, 0.6995], ["N", 0.2071, 0.7361, 0.7516], ["O", 0.0993, 0.7571, 0.5489], ["Al", 0.7227, 0.6889, 0.8335], ["O", 0.4933, 0.1844, 0.8703], ["N", 0.0964, 0.8735, 0.6852], ["O", 0.9478, 0.0404, 0.636], ["Al", 0.2344, 0.9814, 0.5639], ["O", 0.0775, 0.9855, 0.5646], ["Al", 0.2598, 0.1346, 0.6923], ["N", 0.9729, 0.4198, 0.8241], ["Ga", 0.6717, 0.8294, 0.5554], ["O", 0.1946, 0.8927, 0.6116], ["O", 0.4234, 0.1757, 0.7945], ["N", 0.9856, 0.0673, 0.7254], ["Al", 0.9036, 0.1426, 0.805], ["O", 0.0698, 0.3522, 0.67], ["O", 0.4854, 0.5585, 0.9055], ["O", 0.6394, 0.2686, 0.9393], ["O", 0.9289, 0.3867, 0.4688], ["Ga", 0.157, 0.2567, 0.6415], ["Ga", 0.3837, 0.8698, 0.8515], ["O", 0.6275, 0.6313, 0.7983], ["N", 0.5255, 0.798, 0.7535], ["Al", 0.3787, 0.4691, 0.9254], ["O", 0.3972, 0.5975, 0.7758], ["Ga", 0.5722, 0.4564, 0.6292], ["O", 0.4336, 0.3774, 0.8204], ["O", 0.8746, 0.4673, 0.5501], ["O", 0.9064, 0.4695, 0.6928], ["O", 0.1055, 0.6498, 0.9723], ["Al", 0.4932, 0.6934, 0.7901], ["O", 0.6026, 0.6511, 0.4711], ["O", 0.8656, 0.0122, 0.8228], ["Al", 0.4545, 0.0461, 0.7748], ["Al", 0.8389, 0.7538, 0.7251], ["O", 0.6941, 0.648, 0.8801], ["Al", 0.5907, 0.083, 0.5919], ["Al", 0.7992, 0.4827, 0.593], ["O", 0.7069, 0.1035, 0.8824], ["O", 0.5672, 0.4828, 0.7383], ["O", 0.8047, 0.5985, 0.6248], ["O", 0.1383, 0.6903, 0.9024], ["Al", 0.1906, 0.2999, 0.9195], ["Al", 0.0459, 0.7322, 0.4989], ["Al", 0.9622, 0.7376, 0.8052], ["Ga", 0.2467, 0.8775, 0.6628], ["Al", 0.8328, 0.744, 0.6163], ["N", 0.1263, 0.183, 0.9605], ["O", 0.9514, 0.8298, 0.4783], ["O", 0.8989, 0.6963, 0.6827], ["O", 0.6851, 0.075, 0.5502], ["O", 0.1093, 0.2258, 0.5911], ["Al", 0.477, 0.809, 0.7044], ["O", 0.3837, 0.3506, 0.7384], ["N", 0.0685, 0.0391, 0.8753], ["O", 0.3231, 0.0077, 0.679], ["Al", 0.974, 0.5606, 0.8461], ["O", 0.6673, 0.4208, 0.5897], ["Al", 0.7269, 0.9509, 0.8598], ["O", 0.228, 0.3536, 0.8057], ["Ga", 0.5786, 0.3406, 0.5467], ["O", 0.475, 0.9014, 0.9604], ["N", 0.0802, 0.6434, 0.8221], ["N", 0.3518, 0.7734, 0.6795], ["N", 0.0708, 0.1509, 0.4648], ["Al", 0.5088, 0.2591, 0.8262], ["O", 0.3028, 0.3808, 0.8935], ["Al", 0.3163, 0.4252, 0.8431], ["Al", 0.6566, 0.9223, 0.6404], ["Al", 0.6273, 0.1164, 0.7351], ["Ga", 0.6261, 0.018, 0.5044], ["O", 0.1905, 0.7327, 0.4868], ["N", 0.8605, 0.6289, 0.815], ["O", 0.347, 0.52, 0.701], ["O", 0.6927, 0.5007, 0.9485], ["Ga", 0.7779, 0.1942, 0.5396], ["N", 0.5767, 0.919, 0.5921], ["O", 0.7974, 0.7662, 0.5677], ["Ga", 0.6031, 0.8724, 0.9342], ["O", 0.4775, 0.1319, 0.9399], ["O", 0.7354, 0.0738, 0.7084], ["Ga", 0.0844, 0.5532, 0.93], ["Ga", 0.4563, 0.8354, 0.5759], ["Ga", 0.1476, 0.609, 0.7754], ["O", 0.7162, 0.8367, 0.8223], ["O", 0.8448, 0.3582, 0.9792], ["Al", 0.9891, 0.2571, 0.4865], ["Al", 0.6784, 0.5543, 0.7594], ["Al", 0.806, 0.5698, 0.6779], ["O", 0.2846, 0.2356, 0.5161], ["Al", 0.1909, 0.3044, 0.549], ["O", 0.6899, 0.4693, 0.6717], ["O", 0.7648, 0.862, 0.7389], ["Al", 0.5449, 0.7631, 0.4935], ["O", 0.7583, 0.6273, 0.7258], ["Ga", 0.1073, 0.1022, 0.758], ["Al", 0.9245, 0.3501, 0.6647], ["N", 0.5018, 0.2173, 0.5728], ["O", 0.2382, 0.9817, 0.9474], ["O", 0.0073, 0.5925, 0.4913], ["Ga", 0.9078, 0.4963, 0.7805], ["O", 0.008, 0.8264, 0.8429], ["O", 0.7091, 0.9647, 0.9564], ["O", 0.4182, 0.8221, 0.4737], ["N", 0.2389, 0.1687, 0.7427], ["Al", 0.4023, 0.6516, 0.8751], ["Al", 0.4643, 0.0294, 0.6767], ["O", 0.2945, 0.5701, 0.9461], ["O", 0.8803, 0.1167, 0.9372], ["O", 0.5467, 0.9114, 0.6764], ["O", 0.847, 0.924, 0.891], ["Ga", 0.039, 0.7335, 0.665], ["O", 0.4507, 0.5089, 0.6087], ["O", 0.5373, 0.7401, 0.5457], ["O", 0.1377, 0.1148, 0.6644], ["N", 0.6631, 0.8655, 0.5003], ["Al", 0.422, 0.4892, 0.7464], ["Al", 0.0605, 0.1727, 0.8537], ["Al", 0.3482, 0.8899, 0.9361], ["Al", 0.0918, 0.8382, 0.7378], ["Al", 0.0839, 0.3506, 0.7946], ["Al", 0.8576, 0.1365, 0.7197], ["O", 0.6023, 0.0281, 0.7784], ["O", 0.6456, 0.2729, 0.8159], ["O", 0.8959, 0.3934, 0.6176], ["O", 0.9081, 0.2006, 0.8537], ["O", 0.3083, 0.6083, 0.5483], ["Al", 0.388, 0.1174, 0.8986], ["O", 0.9781, 0.78, 0.6169], ["Al", 0.8299, 0.1293, 0.6331], ["O", 0.8294, 0.2075, 0.767], ["Al", 0.0721, 0.8487, 0.5872], ["Al", 0.6121, 0.383, 0.7037], ["N", 0.8795, 0.1885, 0.5837], ["O", 0.3899, 0.3847, 0.9676]]}, "definitions": "The barrier for holes is the channel's valence edge less the insulator's, and that for electrons is the insulator's conduction edge less the channel's. By our own rule, the glass's valence edge passes over one filled level for every 20 anions, which in oxides usually puts it 0.2 to 0.7 eV under the highest, and with nitrogen can put it further. Its conduction edge passes over up to as many empty levels that are spread over fewer than ten atoms.", "run_times": ["r²SCAN and HSE06 on the channel's crystal in our DFT code (8 atoms): 52 s on 16 vCPUs (AMD EPYC).", "melt, quench and vibrations of the glass with PET-MAD, 6 runs (125 atoms): 2,751 to 3,594 s each on 4 vCPUs (AMD EPYC).", "r²SCAN relaxation of the glass in our DFT code, 6 runs (125 atoms): 115 to 671 s each on 16 vCPUs (AMD EPYC, Intel Xeon).", "levels of the glass in our DFT code, once with HSE06 and twice with dielectric-dependent PBE0, 6 runs (125 atoms): 242 to 431 s each on 16 vCPUs (AMD EPYC, Intel Xeon).", "melt and quench of the insulator on the channel with PET-MAD, 10 runs (288 atoms): 669 to 1,565 s each on 16 vCPUs (AMD EPYC, Intel Xeon).", "r²SCAN relaxation of the stack in our DFT code, 10 runs (288 atoms): 308 to 745 s each on 16 vCPUs (AMD EPYC, Intel Xeon)."]}